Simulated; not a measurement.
{"material": "amorphous SiO₂/largely crystalline HfO₂ with an oxide layer of 50% Ge and 50% Ra", "family": "dipole layers between amorphous silica and largely crystalline hafnia", "design": {"dopant": "Ra", "codopant": "Ge", "share": 50}, "added_cations_1e14_per_cm2": {"Ge": 3.63, "Ra": 3.63}, "method": "Learned potentials made this structure. NEP89 quenched the two films, and PET-MAD relaxed them, and then, with every mass set to 25 u, melted the middle of the stack at 5000 K, held it at 3200 K for 4.5 ps, cooled it to 1400 K in 9 ps and then to 100 K, and relaxed it. r²SCAN at 500 eV (PAW, Γ point, dipole correction) then relaxed it for up to 12 steps, towards 0.12 eV/Å. Atoms tagged 0 stayed where the potentials put them, and those tagged 2 moved as one body. The undoped stacks' and crystalline oxides' values were calculated beforehand in the DFT code, with the same PAW files. A threshold shift is the vacuum step of a blank, which is the same stack with a layer of HfO₂, less this stack's.", "check_against_measurements": "This method missed its check: for six elements, differences between mean shifts were 0.32 V off, where 0.25 was allowed and predicting no change gives 0.44. That supports a large change's direction, and not its size. The other quantities are unchecked. No measured shift was compared for Ge. No measured shift was compared for Ra.", "limits": "There is no silicon channel, gate metal or fixed charge, and the layer was put at the interface by hand. The potentials have no explicit long-range electrostatics. PET-MAD's energies favour large dipoles more than r²SCAN's do, so it probably exaggerates differences between layers. The slab's free faces can set its gap. The melt's height is fixed by an assumed volume for each oxide, which the added thickness mostly repeats.", "note": "This is one small glass. Its step scatters from glass to glass by 0.6 to 1.2 V, depending on the layer, so only the mean of many is a prediction. A state's shares are as the DFT code divides it among the atoms, and another division would give other shares.", "zero_of_the_shifts": "The blank only adds HfO₂ to HfO₂, which should shift nothing, yet its vacuum step lies 0.26 ± 0.05 V from that of the stack with no layer, for an unknown cause. So the zero of these shifts is unsure by about that much, and those from the blank were mostly more negative than the measured ones.", "threshold_shift_of_all_cells_V": {"mean": -0.895, "standard_error": 0.082, "cells": 118, "mean_from_the_stack_with_no_layer": -0.644}, "left_out_of_the_mean_because": "the gap was under 0.2 eV", "r2SCAN": {"vacuum_step_hafnia_less_silica_eV": -0.02, "slab_gap_eV": 0.022, "highest_filled_state_shares": {"O": 0.87, "Si": 0.0, "Hf": 0.03, "Ra": 0.01, "Ge": 0.09}, "lowest_empty_state_shares": {"O": 0.58, "Si": 0.02, "Hf": 0.01, "Ra": 0.0, "Ge": 0.4}, "threshold_shift_V": -1.606, "largest_force_left_eV_per_angstrom": 0.065, "dopants": {"Ge": {"effective_coordination_number": 3.91, "oxygen_bond_angstrom": 1.77, "share_of_its_oxygens_on_Si": 0.31, "share_of_its_oxygens_on_Hf": 0.54}, "Ra": {"effective_coordination_number": 6.99, "oxygen_bond_angstrom": 2.804, "share_of_its_oxygens_on_Si": 0.19, "share_of_its_oxygens_on_Hf": 0.87}}, "Si_O_Si_bridges": 44, "oxygens_on_one_Si": 8, "O_O_bonds": 0}, "structure_from_the_learned_potentials": {"cell_angstrom": [10.5, 10.5, 30.0], "elements": "O Si O O O O O O O O O O O Si Si Si O O Si Si O O O O Si Si O Si Si O Si O Si O O O O Si O Si Si O O O Si O O O O O Si O O O O O O O Si O Si O Si O O Si Si Si Si O O O O Hf O O O Hf O O O Hf O O Hf O O Hf Hf O O Hf O O O O Hf O O O O Hf Hf O Hf O Hf Hf O Hf O O O Hf O O Hf O O Hf O O O Hf Hf O Hf O O O O Hf Hf O O Hf O O O O O Hf O O O Ra Ra O O O O O O O O Ra O Ge O Ra Ge Ge Ge O", "tags": "10011000111011110011001000001110011011000111110101101001111000011100110012112122211122112221111112212122222121121222112122112111221221122111222111111111111111111111", "positions_angstrom": [[5.256, 9.526, 10.944], [8.002, 7.991, 6.238], [7.133, 3.147, 7.609], [7.822, 6.694, 9.706], [1.128, 5.067, 10.635], [8.863, 3.274, 5.701], [6.727, 7.056, 5.851], [1.797, 2.548, 8.688], [9.444, 4.865, 12.036], [2.571, 8.492, 12.967], [6.327, 8.288, 16.166], [3.029, 1.208, 6.774], [8.69, 0.29, 11.388], [4.955, 10.45, 12.275], [3.651, 4.978, 14.253], [2.533, 7.66, 14.341], [7.755, 9.486, 5.576], [6.931, 1.698, 5.352], [4.532, 5.126, 11.434], [2.336, 9.53, 11.778], [6.109, 5.636, 7.984], [7.339, 0.576, 7.712], [1.03, 3.549, 12.944], [2.779, 5.827, 8.59], [5.842, 5.8, 6.397], [6.678, 1.872, 8.479], [9.803, 2.257, 8.157], [6.895, 0.259, 6.154], [4.344, 8.92, 9.733], [4.708, 4.866, 13.01], [0.257, 4.082, 11.613], [10.271, 7.116, 8.369], [10.006, 3.238, 6.838], [0.266, 0.425, 9.556], [4.305, 5.357, 15.658], [5.298, 10.439, 6.156], [5.93, 5.397, 10.686], [7.52, 1.494, 11.45], [10.113, 4.796, 7.284], [2.876, 5.554, 6.99], [8.895, 7.682, 9.027], [7.217, 2.009, 9.958], [9.338, 8.363, 19.126], [3.34, 0.299, 12.078], [10.003, 10.08, 10.693], [8.18, 2.546, 12.408], [8.03, 8.326, 7.823], [3.633, 4.055, 10.543], [1.516, 6.285, 6.405], [0.703, 9.855, 11.806], [1.514, 2.9, 14.333], [4.183, 9.732, 8.322], [6.091, 1.096, 12.092], [0.881, 2.665, 6.189], [4.234, 6.1, 6.266], [9.421, 8.698, 10.157], [3.452, 6.336, 11.122], [2.812, 8.897, 10.344], [2.621, 5.316, 10.12], [3.01, 3.944, 6.796], [10.464, 6.344, 6.945], [6.355, 4.455, 5.582], [4.367, 0.51, 7.359], [3.077, 3.438, 14.422], [0.046, 2.744, 10.698], [6.257, 6.368, 9.421], [2.219, 2.569, 7.108], [7.271, 3.165, 5.996], [0.387, 2.02, 9.318], [5.189, 7.589, 9.345], [9.401, 7.14, 5.939], [5.075, 1.674, 8.262], [8.526, 6.318, 18.112], [9.216, 10.147, 24.22], [10.055, 5.86, 15.64], [4.288, 9.03, 17.546], [5.716, 8.683, 22.827], [9.196, 6.566, 20.141], [2.216, 0.906, 22.64], [2.217, 3.431, 22.828], [7.467, 0.94, 24.596], [4.841, 6.969, 16.945], [0.327, 10.388, 20.288], [4.045, 6.405, 18.654], [7.465, 7.564, 23.116], [3.965, 6.191, 24.588], [1.984, 1.87, 18.472], [4.915, 9.988, 15.772], [2.217, 10.148, 24.221], [3.967, 8.999, 24.648], [9.214, 0.9, 22.637], [7.979, 1.511, 17.379], [7.769, 10.153, 17.968], [2.502, 6.071, 13.938], [9.06, 1.876, 19.072], [7.476, 7.296, 21.031], [9.262, 3.216, 20.421], [3.967, 0.941, 24.591], [2.217, 8.681, 22.829], [1.115, 8.057, 15.019], [5.717, 6.157, 22.635], [5.642, 2.475, 20.244], [3.966, 2.316, 23.121], [9.216, 3.426, 22.832], [5.716, 4.9, 24.217], [7.463, 3.75, 24.646], [3.965, 7.567, 23.118], [1.953, 1.082, 20.349], [7.465, 8.998, 24.643], [0.879, 8.787, 19.226], [3.317, 0.69, 16.135], [0.468, 3.748, 24.646], [6.591, 2.88, 18.408], [5.717, 10.149, 24.22], [9.218, 8.678, 22.828], [0.464, 6.189, 24.596], [7.832, 8.232, 17.51], [4.32, 7.63, 20.944], [9.22, 6.15, 22.636], [4.614, 9.188, 19.447], [2.211, 6.155, 22.638], [3.967, 3.75, 24.646], [6.193, 7.802, 18.876], [1.335, 1.003, 16.754], [0.466, 7.561, 23.122], [7.452, 2.358, 21.086], [5.684, 6.303, 20.292], [5.019, 4.407, 20.187], [0.467, 8.997, 24.648], [7.466, 6.192, 24.588], [1.226, 1.339, 14.549], [2.216, 4.899, 24.22], [7.465, 2.313, 23.122], [0.475, 7.401, 20.861], [8.672, 3.739, 17.147], [0.467, 2.312, 23.12], [5.716, 3.433, 22.826], [5.475, 0.467, 19.658], [10.238, 4.841, 19.856], [0.55, 2.48, 21.039], [5.719, 0.907, 22.639], [9.216, 4.898, 24.22], [0.464, 0.938, 24.592], [0.968, 9.782, 17.466], [9.288, 8.389, 16.137], [9.384, 10.457, 14.256], [4.395, 2.98, 16.921], [2.719, 9.707, 19.841], [1.003, 7.112, 17.865], [3.766, 7.994, 15.319], [6.179, 5.393, 17.307], [7.692, 4.833, 19.926], [3.727, 2.164, 20.936], [0.964, 3.495, 15.825], [6.257, 0.984, 16.175], [8.173, 10.163, 20.559], [9.054, 3.435, 14.49], [7.555, 4.766, 18.117], [5.19, 9.899, 13.76], [2.288, 5.119, 20.162], [9.808, 4.177, 15.834], [8.062, 4.266, 13.111], [0.189, 7.343, 16.348], [9.709, 1.247, 16.414]]}, "structure_after_r2SCAN": {"cell_angstrom": [10.5, 10.5, 30.0], "elements": "O Si O O O O O O O O O O O Si Si Si O O Si Si O O O O Si Si O Si Si O Si O Si O O O O Si O Si Si O O O Si O O O O O Si O O O O O O O Si O Si O Si O O Si Si Si Si O O O O Hf O O O Hf O O O Hf O O Hf O O Hf Hf O O Hf O O O O Hf O O O O Hf Hf O Hf O Hf Hf O Hf O O O Hf O O Hf O O Hf O O O Hf Hf O Hf O O O O Hf Hf O O Hf O O O O O Hf O O O Ra Ra O O O O O O O O Ra O Ge O Ra Ge Ge Ge O", "tags": "10011000111011110011001000001110011011000111110101101001111000011100110012112122211122112221111112212122222121121222112122112111221221122111222111111111111111111111", "positions_angstrom": [[5.287, 9.547, 10.928], [8.002, 7.991, 6.238], [7.133, 3.147, 7.609], [7.848, 6.675, 9.71], [1.195, 5.096, 10.675], [8.863, 3.274, 5.701], [6.727, 7.056, 5.851], [1.797, 2.548, 8.688], [9.529, 4.936, 12.035], [2.614, 8.458, 12.954], [6.437, 8.207, 16.184], [3.029, 1.208, 6.774], [8.732, 0.326, 11.45], [4.965, 10.44, 12.283], [3.725, 4.93, 14.246], [2.62, 7.616, 14.33], [7.755, 9.486, 5.576], [6.931, 1.698, 5.352], [4.586, 5.102, 11.431], [2.368, 9.499, 11.777], [6.109, 5.636, 7.984], [7.339, 0.576, 7.712], [1.003, 3.499, 12.972], [2.779, 5.827, 8.59], [5.842, 5.8, 6.397], [6.678, 1.872, 8.479], [9.803, 2.257, 8.157], [6.895, 0.259, 6.154], [4.371, 8.924, 9.732], [4.804, 4.826, 12.994], [0.35, 4.085, 11.62], [10.271, 7.116, 8.369], [10.006, 3.238, 6.838], [0.265, 0.452, 9.584], [4.408, 5.298, 15.629], [5.298, 10.439, 6.156], [5.982, 5.37, 10.676], [7.514, 1.465, 11.448], [10.113, 4.796, 7.284], [2.876, 5.554, 6.99], [8.895, 7.682, 9.027], [7.24, 1.982, 9.954], [9.472, 8.245, 19.136], [3.353, 0.287, 12.051], [10.017, 10.088, 10.714], [8.138, 2.619, 12.346], [8.03, 8.326, 7.823], [3.669, 4.048, 10.535], [1.516, 6.285, 6.405], [0.729, 9.802, 11.787], [1.598, 2.812, 14.326], [4.183, 9.732, 8.322], [6.091, 1.111, 12.096], [0.881, 2.665, 6.189], [4.234, 6.1, 6.266], [9.394, 8.733, 10.141], [3.532, 6.333, 11.116], [2.841, 8.869, 10.339], [2.682, 5.329, 10.124], [3.01, 3.944, 6.796], [10.464, 6.344, 6.945], [6.355, 4.455, 5.582], [4.367, 0.51, 7.359], [3.135, 3.399, 14.375], [0.036, 2.797, 10.68], [6.278, 6.363, 9.418], [2.219, 2.569, 7.108], [7.271, 3.165, 5.996], [0.386, 2.036, 9.316], [5.228, 7.595, 9.35], [9.401, 7.14, 5.939], [5.075, 1.674, 8.262], [8.614, 6.195, 18.155], [9.358, 10.073, 24.232], [10.252, 5.808, 15.591], [4.398, 8.959, 17.54], [5.858, 8.61, 22.838], [9.329, 6.471, 20.186], [2.358, 0.832, 22.652], [2.359, 3.358, 22.84], [7.609, 0.866, 24.608], [4.951, 6.919, 16.908], [0.473, 10.32, 20.304], [4.195, 6.361, 18.655], [7.608, 7.491, 23.128], [4.107, 6.117, 24.599], [2.108, 1.796, 18.468], [5.021, 9.951, 15.794], [2.359, 10.075, 24.233], [4.11, 8.925, 24.659], [9.356, 0.827, 22.649], [8.115, 1.41, 17.383], [7.934, 10.065, 17.95], [2.59, 6.027, 13.898], [9.206, 1.802, 19.052], [7.611, 7.223, 21.049], [9.41, 3.098, 20.439], [4.109, 0.867, 24.603], [2.359, 8.608, 22.841], [1.205, 8.008, 15.02], [5.859, 6.084, 22.647], [5.774, 2.429, 20.287], [4.108, 2.242, 23.132], [9.358, 3.353, 22.843], [5.859, 4.826, 24.228], [7.605, 3.677, 24.658], [4.107, 7.493, 23.13], [2.095, 1.01, 20.369], [7.607, 8.925, 24.655], [0.991, 8.71, 19.291], [3.407, 0.603, 16.14], [0.61, 3.674, 24.658], [6.755, 2.867, 18.405], [5.859, 10.076, 24.232], [9.36, 8.604, 22.84], [0.606, 6.115, 24.608], [7.934, 8.127, 17.582], [4.468, 7.589, 20.943], [9.362, 6.076, 22.647], [4.747, 9.156, 19.439], [2.353, 6.081, 22.649], [4.109, 3.676, 24.658], [6.319, 7.792, 18.928], [1.455, 0.907, 16.787], [0.608, 7.488, 23.133], [7.586, 2.283, 21.092], [5.836, 6.251, 20.326], [5.144, 4.351, 20.136], [0.609, 8.924, 24.66], [7.608, 6.118, 24.6], [1.362, 1.253, 14.504], [2.358, 4.825, 24.231], [7.607, 2.24, 23.134], [0.626, 7.306, 20.862], [8.812, 3.687, 17.192], [0.609, 2.239, 23.132], [5.858, 3.359, 22.838], [5.587, 0.451, 19.605], [10.313, 4.734, 19.839], [0.707, 2.413, 21.043], [5.861, 0.833, 22.651], [9.359, 4.824, 24.232], [0.606, 0.864, 24.604], [1.058, 9.687, 17.465], [9.383, 8.231, 16.185], [9.661, 10.061, 14.318], [4.504, 2.952, 16.978], [2.853, 9.64, 19.831], [1.169, 7.012, 17.878], [3.866, 7.927, 15.286], [6.279, 5.358, 17.341], [7.768, 4.773, 20.007], [3.868, 2.111, 20.96], [0.995, 3.402, 15.781], [6.35, 0.915, 16.2], [8.238, 10.071, 20.602], [8.936, 3.552, 14.584], [7.611, 4.639, 18.197], [5.203, 9.867, 13.744], [2.383, 4.982, 20.2], [9.908, 4.175, 15.924], [8.312, 4.191, 13.081], [0.335, 7.283, 16.4], [9.811, 1.183, 16.342]]}, "run_times": ["melt and quench of 2 cells with the learned potential PET-MAD, 64 runs (164 atoms): 2,034 to 4,594 s each on 4 vCPUs (AMD EPYC, Intel Xeon).", "r²SCAN relaxation, 128 runs (164 atoms): 271 to 3,019 s each on 16 vCPUs (AMD EPYC, Intel Xeon).", "HSE06 single point, 4 runs (164 atoms): 438 to 837 s each on 16 vCPUs (AMD EPYC, Intel Xeon)."]}